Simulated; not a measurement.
{"step": "SiH3CH3* → SiH2CH3* + H*", "covered_by": "Si*, 18 in the cell, or 11.8 a nm²", "face": "TaSi₂(10-12)", "about": "Part of a network of reactions for the thermal atomic layer deposition of TaSi2 on itself. The slab was cut from the crystal at rev-vdW-DF2's lattice (a = 4.800, c = 6.586 Å), and is 7.6 Å thick, with its lowest 52% of atoms held and Si outermost. In rev-vdW-DF2 it had the lowest surface energy of 24 endings of 6 low-index faces that aren't polar, each in its smallest cell, at chemical potentials midway between those of the film's equilibria with its two neighbouring solids. In rev-vdW-DF2's tests of this slab with Cl, CO and an adatom, a finer k-mesh than the energies' moved an energy of adsorption by up to 0.009 eV (0.6%), a wider cell (where the site was the same) by 0.01 eV (0.7%), and more held layers by 0.06 eV (3.8%), where the percentages are of those energies' mean size.", "method": "Plane-wave PAW DFT in our DFT code. rev-vdW-DF2 made the structures and vibrations, from starts that learned potentials proposed, and r²SCAN+rVV10, optB88-vdW and RPBE are single points on those structures. optB88-vdW is close kin to rev-vdW-DF2, so their agreement shows little. RPBE has no dispersion, so it binds large fragments too weakly, to the slab and to each other. A star marks what is adsorbed. Energies are electronic, with no zero-point energy unless they say so. PET-MAD ran with D3 dispersion. The slab is Ta27Si60, with its lowest 45 atoms held, in a cell of 1.53 nm² by 27.5 Å, with a dipole correction. Its k-mesh is 2×2 shifted for structures and 3×3 shifted for energies, which are extrapolated from a Gaussian smearing of 0.2 eV. Each energy had a search for lower electronic states. rev-vdW-DF2's also tested for a magnet, and the other methods have spin only where it found one. In a bond or a structure the slab's atoms are marked (s) and the layer's (l), and z is from the slab's highest atom under the layer alone. Atoms count as bonded within 1.22 times the sum of their covalent radii plus 0.1 Å, and hollows of different stacking aren't told apart. Wavenumbers are with the slab held still, so by the reduced mass the stretch of a bond to one of its atoms is too low, by up to about half where that atom is much the lighter. The layer is held still too, so the stretch of a heavy atom's bond to one of its light atoms can be several times too low. The layer serves as the surface. Its atoms stay near their places in the lowest arrangement found in which all touch the slab, and none of the slab's moves by over about 1.8 Å. Each energy is taken against that layer alone. Whatever the equation names is added to the whole layer. Whether such a layer would form, or last at a process's temperature, isn't tested here. Each reactant and product is at its lowest found, in a cell of its own with the whole layer. But SiH3CH3* was sought by landing the free molecule, so a lower form may lie behind a barrier. A path may pass through such a form, and the values still count from the given one.", "the_layer_alone_in_rev-vdW-DF2": {"copies_by_their_bonds": {"Si to 1 Si and 1 Ta": 5, "Si to 3 Si and 1 Ta": 4, "Si to 2 Si and 2 Ta": 4, "Si to 1 Si": 2, "Si to 4 Si and 2 Ta": 1, "Si to 1 Si and 2 Ta": 1, "no bond to the slab": 1}, "contacts_of_bonding_length_between_copies": {"Si–Si": 20}, "it_rebuilds_the_face": "It moves atoms of the slab by up to about 1.6 Å."}, "search": "The learned potential PET-MAD began 18 scans and 40 guesses with the bonds half made, and refined the lowest. DFT tried 3 of its lowest paths, and a lower one may exist. Moves between sites are taken to be faster than the step.", "known_errors": ["Against 15 barriers of small molecules on Ru, Rh, Ir and NiAl, derived from measurements (three are those of functionals that match molecular beams, one of them RPBE), the mean absolute error was 0.41 eV (46% of the mean size) in rev-vdW-DF2, 0.50 (55%) in r²SCAN+rVV10, 0.35 (39%) in optB88-vdW and 0.16 (18%) in RPBE. On average rev-vdW-DF2 put the 7 from the gas 0.56 eV (77%) too low, the 5 splittings on the surface 0.29 eV (31%) too low and the 3 recombinations 0.28 eV (22%) too high. In rev-vdW-DF2, 29 differences between them of over 0.2 eV (0.87 on average) were 58% off, and 86% had the right sign. So rev-vdW-DF2 missed our pass mark (0.2 eV and 25%, with differences under 50% off and 85% right in sign). RPBE met it. Trends between faces are barely tested. No measured case had a halogen, a precursor or a large ligand, or was on Mo or a silicide.", "That check is of clean faces. Among spectators only two values were checked, water's binding among O on Ru and CO's barrier to burning among O on Rh (with 0.44 of a layer, against the measured 0.5), and the mean absolute error was 0.18 eV (20% of the mean size) in rev-vdW-DF2, 0.33 (37%) in r²SCAN+rVV10, 0.18 (21%) in optB88-vdW and 0.27 (30%) in RPBE. These are too few for a pass.", "A lower arrangement may exist. A fragment that is no step's reactant has seldom had such a start.", "Of 161 random states and tops on covered faces, a search twice as long from another seed found one lower by over 0.1 eV for 29 (18%), by 1.12 eV at most, and only a higher one for 25. It found one for 1 of the 2 that had none.", "In 14 random cases with no spin in the narrower cells, VASP's r²SCAN+rVV10 gave the saddles' heights over their two ends within 0.008 eV of this program's on average (1.0% of their mean size), and 0.04 eV at worst."], "outcome": "The top is a saddle that was converged on DFT's forces, with a negative curvature along its mode. DFT relaxations from its two sides gave the structures before and after it. Those could stop at 0.05 eV/Å, so either may be a shelf and no true minimum.", "top_above_the_reactants_eV": {"covered": {"rev-vdW-DF2": 0.59, "r²SCAN+rVV10": 0.53, "optB88-vdW": 0.66, "RPBE": 0.53, "range": "0.13 eV, 23% of their mean size (0.13 eV without RPBE)"}}, "top_above_the_free_molecule_eV": {"covered": {"rev-vdW-DF2": 0.18, "r²SCAN+rVV10": 0.13, "optB88-vdW": 0.18, "RPBE": 0.76, "range": "0.63 eV, 202% of their mean size (0.05 eV without RPBE)", "signs": "agree"}, "clean": {"rev-vdW-DF2": -0.77, "r²SCAN+rVV10": -0.84, "optB88-vdW": -0.59, "RPBE": 0.01}}, "top_above_the_products_eV": {"covered": {"rev-vdW-DF2": 1.71, "r²SCAN+rVV10": 1.92, "optB88-vdW": 1.76, "RPBE": 1.77, "range": "0.21 eV, 12% of their mean size (0.21 eV without RPBE)"}, "clean": {"rev-vdW-DF2": 0.67, "r²SCAN+rVV10": 0.78, "optB88-vdW": 0.6, "RPBE": 0.59}}, "reaction_energy_eV": {"covered": {"rev-vdW-DF2": -1.12, "r²SCAN+rVV10": -1.39, "optB88-vdW": -1.1, "RPBE": -1.24, "range": "0.29 eV, 24% of their mean size (0.29 eV without RPBE)", "signs": "agree"}}, "rise_of_the_top_from_the_clean_face_eV": {"rev-vdW-DF2": 0.94, "r²SCAN+rVV10": 0.97, "optB88-vdW": 0.77, "RPBE": 0.76, "range": "0.21 eV, 24% of their mean size (0.20 eV without RPBE)", "signs": "agree"}, "rates": {"about": "By transition-state theory, at kT/h over the highest in free energy of the top and the two sides, with no tunnelling, diffusion or count of equivalent paths. Where two fragments meet, a constant is per site, and is to be multiplied by both coverages. The adsorbate's atoms vibrate harmonically on a rigid slab, with imaginary modes and those under 50 cm⁻¹ raised to that, which understates the entropy of what is loosely bound. They leave out the layer's own vibrations and the entropy of its arrangements.", "°C": [200, 300, 400], "forward": {"rev-vdW-DF2_zero_point_change_to_the_top_eV": -0.09, "rev-vdW-DF2_prefactor_over_the_top_at_300_°C_per_s": "5.6e+11", "log10_rate_constant_per_s": {"rev-vdW-DF2": [6.4, 7.4, 8.0], "r²SCAN+rVV10": [7.0, 7.8, 8.4], "optB88-vdW": [5.6, 6.7, 7.4], "RPBE": [7.0, 7.9, 8.5], "range": [1.4, 1.2, 1.1], "range_without_RPBE": [1.4, 1.1, 1.0]}}, "backward": {"rev-vdW-DF2_zero_point_change_to_the_top_eV": -0.08, "rev-vdW-DF2_prefactor_over_the_top_at_300_°C_per_s": "4.0e+12", "log10_rate_constant_per_s": {"rev-vdW-DF2": [-4.7, -1.7, 0.5], "r²SCAN+rVV10": [-7.0, -3.6, -1.1], "optB88-vdW": [-5.3, -2.2, 0.1], "RPBE": [-5.4, -2.3, 0.0], "range": [2.3, 1.9, 1.6], "range_without_RPBE": [2.3, 1.9, 1.6]}}, "from_the_gas": {"about": "Of an ideal gas that is trapped at every collision, and then either leaves or takes this step, on 15 sites a nm².", "collisions_per_site_and_s_at_10_Pa": [12000.0, 11000.0, 10000.0], "log10_chance_per_collision": {"rev-vdW-DF2": [-4.7, -4.4, -4.1], "r²SCAN+rVV10": [-4.2, -4.0, -3.7], "optB88-vdW": [-4.8, -4.4, -4.1], "RPBE": [-11.0, -9.5, -8.5], "range": [6.8, 5.5, 4.8], "range_without_RPBE": [0.6, 0.4, 0.4]}}}, "in_rev-vdW-DF2": {"apart": {"SiH3CH3*": "no bond to the slab", "SiH2CH3*": "Si to 1 Si", "H*": "H to 1 Si"}, "along_the_path": {"before": {"eV_against_the_top_on_the_structures_mesh": -0.49, "parting_Si5–H8_Å": 1.5, "bonded": "no bond to the slab"}, "top": {"eV_against_the_top_on_the_structures_mesh": 0.0, "parting_Si5–H8_Å": 1.75, "bonded": "Si to 1 Si; H to 1 Si"}, "after": {"eV_against_the_top_on_the_structures_mesh": -1.19, "parting_Si5–H8_Å": 3.83, "bonded": "Si to 1 Si; H to 1 Si"}}, "at_the_top": {"bonds_to_the_slab_Å": {"Si5–Si(l)": [2.74], "H8–Si(l)": [1.76]}, "own_bonds_Å": {"C1–H2": 1.1, "C1–H3": 1.1, "C1–H4": 1.1, "C1–Si5": 1.88, "Si5–H6": 1.51, "Si5–H7": 1.5, "Si5–H8": 1.75}, "bader_charge_e": -0.15, "bader_charges_e": {"C1": -0.72, "H2": 0.02, "H3": 0.02, "H4": 0.02, "Si5": 2.31, "H6": -0.64, "H7": -0.65, "H8": -0.52}, "work_function_eV": {"the_layer_alone": 4.92, "with_it": 4.73}, "wavenumbers_cm-1": "366i 29 61 135 139 166 309 435 524 611 676 766 827 846 941 1153 1233 1396 1400 2051 2117 2937 3008 3033", "structure_Å": "C1 0.00 0.00 3.52; H2 0.74 0.27 2.75; H3 -0.84 0.71 3.45; H4 0.48 0.10 4.50; Si5 -0.56 -1.78 3.30; H6 0.62 -2.67 3.59; H7 -1.57 -2.22 4.31; H8 -0.32 -2.37 1.67; Si(l) -2.70 -1.47 1.62; Si(l) 0.03 -3.28 0.21"}}, "notes": ["SiH3CH3* is taken as it lands from the gas, with no full bond from its Si to the slab. A form with one may be much lower, and may be the one in which it lands on another face.", "The two faces' tops are bound in unlike ways, so their difference includes a change of path.", "In RPBE the reactant lies above the free molecule at this structure, so barriers and rates from that state mean little there."], "run_times": ["a search for a fragment's layers with the learned potential PET-MAD (120 atoms): 3,167 s on 16 vCPUs (AMD EPYC).", "anneals by molecular dynamics, and relaxations with a learned potential, and not DFT (105 atoms): 94 s on one shared H100.", "relaxations with a learned potential, and not DFT (105 atoms): 2 s on one shared H100.", "rev-vdW-DF2 relaxation of a slab in our DFT code, 4 runs (105 atoms): 73 to 184 s each on 16 vCPUs (AMD EPYC).", "rev-vdW-DF2 single point on a slab in our DFT code, with a search for lower electronic states, 4 runs (105 to 113 atoms): 32 to 547 s each on 16 vCPUs (AMD EPYC, Intel Xeon).", "a search for a fragment's poses with the learned potential PET-MAD (113 atoms): 365 s on 16 vCPUs (Intel Xeon).", "a search for a step's saddles with the learned potential PET-MAD (113 atoms): 1,654 s on 16 vCPUs (AMD EPYC).", "rev-vdW-DF2 search for a saddle and its ends in our DFT code, with the learned potential PET-MAD choosing the steps (113 atoms): 3,560 s on 16 vCPUs (Intel Xeon).", "r²SCAN+rVV10 single point on a slab in our DFT code, with a search for lower electronic states, 2 runs (105 to 113 atoms): 233 to 628 s each on 16 vCPUs (AMD EPYC, Intel Xeon).", "optB88-vdW single point on a slab in our DFT code, with a search for lower electronic states, 2 runs (105 to 113 atoms): 74 to 239 s each on 16 vCPUs (AMD EPYC, Intel Xeon).", "RPBE single point on a slab in our DFT code, with a search for lower electronic states, 2 runs (105 to 113 atoms): 79 to 124 s each on 16 vCPUs (AMD EPYC, Intel Xeon).", "rev-vdW-DF2 force constants of an adsorbate by finite differences in our DFT code, 2 runs (113 atoms): 750 to 880 s each on 16 vCPUs (Intel Xeon)."]}